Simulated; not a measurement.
{"material": "amorphous SiO₂/largely crystalline HfO₂ with an oxide layer of Bi", "family": "dipole layers between amorphous silica and largely crystalline hafnia", "design": {"dopant": "Bi", "codopant": null, "share": 50}, "added_cations_1e14_per_cm2": {"Bi": 7.26}, "method": "Learned potentials made this structure. NEP89 quenched the two films, and PET-MAD relaxed them, and then, with every mass set to 25 u, melted the middle of the stack at 5000 K, held it at 3200 K for 4.5 ps, cooled it to 1400 K in 9 ps and then to 100 K, and relaxed it. r²SCAN at 500 eV (PAW, Γ point, dipole correction) then relaxed it for up to 12 steps, towards 0.12 eV/Å. Atoms tagged 0 stayed where the potentials put them, and those tagged 2 moved as one body. The undoped stacks' and crystalline oxides' values were calculated beforehand in the DFT code, with the same PAW files. A threshold shift is the vacuum step of a blank, which is the same stack with a layer of HfO₂, less this stack's.", "check_against_measurements": "This method missed its check: for six elements, differences between mean shifts were 0.32 V off, where 0.25 was allowed and predicting no change gives 0.44. That supports a large change's direction, and not its size. The other quantities are unchecked. No measured shift was compared for Bi.", "limits": "There is no silicon channel, gate metal or fixed charge, and the layer was put at the interface by hand. The potentials have no explicit long-range electrostatics. PET-MAD's energies favour large dipoles more than r²SCAN's do, so it probably exaggerates differences between layers. The slab's free faces can set its gap. The melt's height is fixed by an assumed volume for each oxide, which the added thickness mostly repeats.", "note": "This is one small glass. Its step scatters from glass to glass by 0.6 to 1.2 V, depending on the layer, so only the mean of many is a prediction. A state's shares are as the DFT code divides it among the atoms, and another division would give other shares.", "zero_of_the_shifts": "The blank only adds HfO₂ to HfO₂, which should shift nothing, yet its vacuum step lies 0.26 ± 0.05 V from that of the stack with no layer, for an unknown cause. So the zero of these shifts is unsure by about that much, and those from the blank were mostly more negative than the measured ones.", "threshold_shift_of_all_cells_V": {"mean": -0.673, "standard_error": 0.064, "cells": 128, "mean_from_the_stack_with_no_layer": -0.408}, "r2SCAN": {"vacuum_step_hafnia_less_silica_eV": -1.928, "slab_gap_eV": 3.299, "highest_filled_state_shares": {"O": 0.95, "Si": 0.04, "Hf": 0.0, "Bi": 0.01}, "lowest_empty_state_shares": {"O": 0.41, "Si": 0.0, "Hf": 0.24, "Bi": 0.35}, "threshold_shift_V": 0.339, "largest_force_left_eV_per_angstrom": 0.056, "dopants": {"Bi": {"effective_coordination_number": 3.37, "oxygen_bond_angstrom": 2.164, "share_of_its_oxygens_on_Si": 0.42, "share_of_its_oxygens_on_Hf": 0.54}}, "Si_O_Si_bridges": 42, "oxygens_on_one_Si": 13, "O_O_bonds": 0}, "structure_from_the_learned_potentials": {"cell_angstrom": [10.5, 10.5, 30.0], "elements": "O Si O O Si O O O O O O O Si Si O O Si Si O O Si O O O O O O Si Si O Si Si O Si Si Si O Si O O O Si Si O O O O O Si Si O O Si Si O O O O O O Si O O O O Si O O O O Si O O O O Hf O O Hf O O O O O O O Hf O O O O O O Hf O O O O Hf O O O Hf Hf O O Hf Hf O O O O O O O O Hf O Hf O Hf Hf O Hf O Hf O Hf O Hf Hf O Hf O O Hf O Hf Hf O O Hf O Hf O O O O Bi Bi O O O Bi Bi O Bi O Bi O O O Bi Bi", "tags": "11101010001001110000010010011111101100010101111100010010000101001011001012222211221111222121212211221211112221111112122212222121211121212221121111111111111111111111", "positions_angstrom": [[1.361, 6.387, 12.234], [8.903, 6.186, 17.828], [9.985, 0.953, 10.832], [10.174, 3.996, 5.382], [4.136, 1.297, 10.88], [6.128, 1.006, 5.86], [5.676, 1.397, 10.389], [4.032, 7.667, 8.483], [0.287, 7.834, 7.698], [8.171, 8.088, 8.047], [3.418, 10.382, 10.665], [9.475, 1.37, 5.773], [5.433, 10.312, 6.754], [3.368, 4.063, 9.71], [9.923, 8.81, 10.03], [7.654, 9.771, 10.67], [9.619, 8.668, 8.447], [2.504, 10.096, 7.015], [2.319, 4.42, 5.76], [2.261, 8.677, 6.213], [0.765, 8.012, 6.153], [7.127, 7.11, 10.164], [1.303, 0.606, 6.642], [10.314, 9.224, 5.542], [6.967, 8.144, 12.517], [5.412, 8.695, 6.436], [7.575, 3.194, 5.684], [2.566, 7.524, 12.067], [6.607, 8.476, 10.952], [4.566, 4.772, 10.616], [5.553, 4.297, 14.77], [9.113, 2.346, 10.527], [9.86, 3.705, 9.95], [4.936, 7.294, 7.179], [4.361, 5.196, 12.195], [1.633, 4.784, 11.939], [6.409, 2.52, 7.986], [6.594, 1.3, 9.047], [6.242, 6.45, 7.626], [1.962, 4.645, 10.333], [8.523, 5.543, 8.606], [9.252, 9.984, 10.969], [10.264, 0.127, 6.427], [8.078, 1.639, 9.524], [0.494, 3.868, 12.576], [4.674, 2.932, 14.886], [4.941, 5.374, 15.786], [2.946, 6.341, 18.25], [9.132, 2.937, 6.09], [0.816, 5.0, 6.014], [6.099, 10.469, 8.237], [8.356, 5.881, 19.355], [6.217, 2.586, 6.361], [9.75, 4.507, 8.479], [2.296, 8.729, 13.106], [9.269, 3.171, 7.694], [0.504, 5.069, 7.612], [4.152, 6.164, 6.302], [0.719, 6.55, 5.45], [5.145, 8.793, 10.429], [3.755, 4.588, 6.533], [2.532, 8.017, 10.544], [2.544, 9.824, 8.608], [3.454, 4.271, 8.097], [9.675, 9.519, 12.477], [7.463, 6.754, 8.619], [3.943, 1.423, 12.518], [8.388, 2.716, 11.931], [3.888, 0.28, 6.613], [4.923, 3.544, 6.034], [3.58, 8.908, 9.642], [9.679, 10.195, 7.889], [9.391, 7.671, 21.05], [2.794, 2.481, 22.598], [0.068, 2.473, 22.793], [4.198, 7.722, 23.088], [2.826, 0.724, 24.549], [8.078, 0.725, 24.55], [8.493, 9.484, 20.353], [1.576, 7.443, 20.302], [0.062, 5.969, 22.797], [8.072, 4.224, 24.564], [1.36, 0.984, 20.009], [7.113, 3.87, 15.023], [6.669, 0.292, 20.198], [4.04, 4.258, 21.011], [9.445, 4.22, 23.089], [2.822, 4.221, 24.559], [0.387, 0.718, 24.608], [8.824, 4.839, 16.998], [2.786, 5.967, 22.601], [9.302, 7.514, 14.712], [8.035, 5.967, 22.603], [3.233, 5.962, 20.308], [8.045, 2.483, 22.603], [0.069, 9.468, 22.789], [9.155, 0.845, 20.954], [4.119, 7.813, 21.012], [1.536, 2.472, 24.181], [8.075, 7.72, 24.554], [1.546, 4.86, 20.127], [5.634, 7.727, 24.618], [1.608, 7.902, 18.137], [6.778, 5.998, 20.593], [9.518, 4.158, 20.952], [6.754, 4.047, 20.821], [4.198, 4.224, 23.088], [6.787, 2.475, 24.185], [5.315, 9.472, 22.797], [3.359, 2.476, 10.066], [9.591, 2.88, 14.84], [4.36, 0.153, 15.383], [5.258, 6.047, 19.345], [7.102, 1.312, 16.261], [8.531, 10.268, 18.395], [0.384, 7.721, 24.613], [3.658, 10.344, 17.148], [5.638, 0.724, 24.611], [9.45, 7.718, 23.085], [5.631, 4.224, 24.617], [0.2, 0.415, 18.308], [4.204, 0.726, 23.084], [2.823, 7.72, 24.556], [6.782, 5.973, 24.189], [5.319, 2.476, 22.796], [6.614, 0.826, 18.144], [5.311, 5.975, 22.802], [1.864, 9.632, 20.725], [2.792, 9.471, 22.6], [8.315, 2.959, 16.477], [10.443, 5.973, 20.341], [7.715, 2.529, 18.552], [1.535, 9.468, 24.181], [3.992, 6.769, 12.347], [8.044, 9.471, 22.601], [8.167, 2.747, 20.529], [0.381, 4.219, 24.615], [9.455, 0.72, 23.083], [6.785, 9.472, 24.183], [3.901, 0.437, 20.956], [6.808, 8.175, 20.423], [1.531, 5.968, 24.185], [0.114, 9.37, 19.668], [5.178, 9.377, 20.144], [1.948, 0.93, 17.294], [5.436, 9.462, 18.124], [1.193, 0.712, 14.512], [8.144, 7.491, 17.276], [5.52, 1.224, 14.094], [4.791, 6.909, 17.249], [0.288, 9.201, 17.074], [10.036, 1.938, 17.124], [3.015, 8.425, 16.737], [9.018, 7.496, 12.697], [8.887, 9.045, 16.074], [3.027, 4.393, 12.7], [1.728, 0.16, 12.557], [10.473, 6.534, 18.275], [3.198, 2.338, 20.026], [4.644, 1.389, 18.284], [2.891, 9.35, 19.063], [5.58, 4.816, 13.186], [9.0, 4.137, 13.296], [1.19, 2.37, 15.654]]}, "structure_after_r2SCAN": {"cell_angstrom": [10.5, 10.5, 30.0], "elements": "O Si O O Si O O O O O O O Si Si O O Si Si O O Si O O O O O O Si Si O Si Si O Si Si Si O Si O O O Si Si O O O O O Si Si O O Si Si O O O O O O Si O O O O Si O O O O Si O O O O Hf O O Hf O O O O O O O Hf O O O O O O Hf O O O O Hf O O O Hf Hf O O Hf Hf O O O O O O O O Hf O Hf O Hf Hf O Hf O Hf O Hf O Hf Hf O Hf O O Hf O Hf Hf O O Hf O Hf O O O O Bi Bi O O O Bi Bi O Bi O Bi O O O Bi Bi", "tags": "11101010001001110000010010011111101100010101111100010010000101001011001012222211221111222121212211221211112221111112122212222121211121212221121111111111111111111111", "positions_angstrom": [[1.356, 6.35, 12.211], [8.94, 6.128, 17.603], [9.976, 0.953, 10.838], [10.174, 3.996, 5.382], [4.138, 1.286, 10.845], [6.128, 1.006, 5.86], [5.689, 1.408, 10.391], [4.032, 7.667, 8.483], [0.287, 7.834, 7.698], [8.171, 8.088, 8.047], [3.462, 10.351, 10.646], [9.475, 1.37, 5.773], [5.433, 10.312, 6.754], [3.349, 4.03, 9.69], [9.918, 8.812, 10.032], [7.643, 9.751, 10.701], [9.619, 8.668, 8.447], [2.504, 10.096, 7.015], [2.319, 4.42, 5.76], [2.261, 8.677, 6.213], [0.765, 8.012, 6.153], [7.147, 7.087, 10.17], [1.303, 0.606, 6.642], [10.314, 9.224, 5.542], [7.017, 8.071, 12.524], [5.412, 8.695, 6.436], [7.575, 3.194, 5.684], [2.564, 7.484, 12.054], [6.613, 8.436, 10.975], [4.547, 4.739, 10.585], [5.554, 4.202, 14.674], [9.097, 2.334, 10.502], [9.847, 3.702, 9.95], [4.936, 7.294, 7.179], [4.346, 5.153, 12.16], [1.622, 4.746, 11.919], [6.409, 2.52, 7.986], [6.594, 1.3, 9.047], [6.242, 6.45, 7.626], [1.945, 4.603, 10.316], [8.523, 5.543, 8.606], [9.241, 9.985, 10.97], [10.264, 0.127, 6.427], [8.094, 1.592, 9.491], [0.478, 3.835, 12.55], [4.696, 2.832, 14.802], [4.932, 5.267, 15.689], [2.993, 6.264, 18.037], [9.132, 2.937, 6.09], [0.816, 5.0, 6.014], [6.099, 10.469, 8.237], [8.393, 5.823, 19.129], [6.217, 2.586, 6.361], [9.75, 4.507, 8.479], [2.28, 8.684, 13.095], [9.269, 3.171, 7.694], [0.504, 5.069, 7.612], [4.152, 6.164, 6.302], [0.719, 6.55, 5.45], [5.152, 8.74, 10.45], [3.755, 4.588, 6.533], [2.532, 7.998, 10.539], [2.544, 9.824, 8.608], [3.454, 4.271, 8.097], [9.687, 9.501, 12.468], [7.463, 6.754, 8.619], [3.933, 1.419, 12.472], [8.318, 2.705, 11.876], [3.888, 0.28, 6.613], [4.923, 3.544, 6.034], [3.582, 8.889, 9.637], [9.679, 10.195, 7.889], [9.413, 7.593, 20.843], [2.822, 2.423, 22.388], [0.096, 2.415, 22.583], [4.226, 7.664, 22.878], [2.854, 0.666, 24.339], [8.106, 0.667, 24.34], [8.527, 9.423, 20.142], [1.594, 7.376, 20.084], [0.09, 5.911, 22.587], [8.1, 4.166, 24.354], [1.404, 0.898, 19.824], [7.119, 3.788, 14.909], [6.708, 0.222, 20.006], [4.077, 4.194, 20.798], [9.473, 4.162, 22.878], [2.85, 4.163, 24.349], [0.416, 0.66, 24.398], [8.864, 4.768, 16.792], [2.814, 5.909, 22.391], [9.453, 7.399, 14.573], [8.064, 5.909, 22.393], [3.267, 5.885, 20.097], [8.073, 2.425, 22.393], [0.097, 9.41, 22.579], [9.188, 0.793, 20.742], [4.124, 7.763, 20.802], [1.564, 2.414, 23.971], [8.103, 7.662, 24.344], [1.573, 4.804, 19.905], [5.662, 7.669, 24.408], [1.657, 7.818, 17.903], [6.833, 5.947, 20.391], [9.546, 4.091, 20.741], [6.8, 4.003, 20.637], [4.226, 4.166, 22.878], [6.815, 2.417, 23.975], [5.343, 9.414, 22.586], [3.347, 2.438, 10.014], [9.589, 2.793, 14.706], [4.42, 0.046, 15.208], [5.305, 6.005, 19.153], [7.135, 1.214, 16.072], [8.551, 10.192, 18.182], [0.412, 7.663, 24.403], [3.674, 10.274, 16.956], [5.666, 0.666, 24.401], [9.478, 7.66, 22.875], [5.659, 4.166, 24.407], [0.248, 0.362, 18.124], [4.232, 0.668, 22.874], [2.851, 7.662, 24.346], [6.81, 5.915, 23.978], [5.347, 2.418, 22.585], [6.647, 0.73, 17.946], [5.34, 5.917, 22.592], [1.866, 9.518, 20.524], [2.821, 9.413, 22.39], [8.327, 2.877, 16.341], [10.468, 5.905, 20.117], [7.694, 2.461, 18.362], [1.563, 9.41, 23.97], [3.983, 6.724, 12.346], [8.073, 9.413, 22.391], [8.186, 2.685, 20.329], [0.409, 4.161, 24.404], [9.483, 0.662, 22.873], [6.813, 9.414, 23.972], [3.957, 0.39, 20.751], [6.845, 8.114, 20.235], [1.559, 5.91, 23.975], [0.114, 9.314, 19.486], [5.22, 9.314, 19.964], [1.989, 0.906, 17.127], [5.455, 9.389, 17.947], [1.188, 0.651, 14.429], [8.172, 7.424, 17.042], [5.569, 1.163, 13.954], [4.842, 6.858, 17.058], [0.342, 9.148, 16.887], [10.073, 1.915, 17.009], [3.052, 8.354, 16.524], [9.094, 7.444, 12.566], [8.964, 8.976, 15.846], [3.015, 4.352, 12.678], [1.726, 0.094, 12.486], [10.512, 6.467, 18.041], [3.229, 2.243, 19.79], [4.665, 1.304, 18.101], [2.879, 9.288, 18.844], [5.587, 4.741, 13.105], [8.963, 4.118, 13.227], [1.186, 2.359, 15.494]]}, "run_times": ["melt and quench of 2 cells with the learned potential PET-MAD, 64 runs (164 atoms): 2,056 to 6,137 s each on 4 vCPUs (AMD EPYC, Intel Xeon).", "r²SCAN relaxation, 128 runs (164 atoms): 102 to 1,683 s each on 16 vCPUs (AMD EPYC, Intel Xeon).", "HSE06 single point, 4 runs (164 atoms): 392 to 1,036 s each on 16 vCPUs (AMD EPYC, Intel Xeon)."]}